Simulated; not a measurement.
{"formula": "SrBiO2F", "space_group": "P2_1/m", "property": "lattice thermal conductivity", "of": {"temperature_K": 600}, "method": {"name": "the phonons' Boltzmann equation with three-phonon, four-phonon and isotope scattering, and wave-like tunnelling between branches, on forces from r²SCAN", "program": "The DFT code, phono3py 4.13 and FourPhonon 1.3, with our own scripts for the force constants", "known_error": "In our tests near 300 K, some in PBEsol, crystals that were too anharmonic for this method or had imaginary modes came out at 0.3 to 4 times the measured value."}, "notes": ["The crystal is taken as perfectly ordered, and any mixing of its elements on one kind of site, as in a solid solution, would usually lower the conductivity, and greatly if their masses differ widely.", "Wavevectors q are in the reciprocal axes of the conventional cell.", "The vibrations are calculated without spin–orbit coupling, which can shift them with such heavy atoms.", "The remaining notes are on the crystal's structure and ground state.", "With spin–orbit coupling a gap in r²SCAN is usually too narrow, so it needn't be nearer the real one than the gap without."], "caution": "Some of these results are doubtful; see the notes after them.", "values": {"conductivity_W_per_m_K": null}, "structure": {"cell": {"a": 6.468, "b": 4.128, "c": 8.059, "beta": 118.51}, "sites": [["Sr", "2e", 0.2168, 0.25, 0.4605], ["Bi", "2e", 0.203, 0.25, 0.9613], ["O", "2e", 0.0338, 0.25, 0.672], ["O", "2e", 0.9486, 0.25, 0.0691], ["F", "2e", 0.5304, 0.25, 0.3745]], "relaxed_in": "r²SCAN", "starting_structure": "a calculated one from the Open Quantum Materials Database"}, "ground_state": {"method": "r²SCAN", "program": "dft", "energy_above_hull_meV_per_atom": 43, "magnetic_order": "none"}, "notes_on_the_results": {"notes": ["The conductivity isn't settled, since at 600 K the calculated widths of its phonons are on average 9.4% of their frequencies, and we trust this perturbation theory only up to 8%. The fitted force constants give no imaginary phonon.", "The solution itself came to 1.61 W/(m K), as a mean over directions. That and the figures below may be far off, and count as no values. In our tests, crystals that were too anharmonic mostly came out at 0.4 to 0.9 times their measured conductivities, but CuI at 4 times. The force constants were fitted to the forces in 142 randomly displaced supercells, with Born charges found by perturbation theory with r²SCAN.", "By direction, the solution came to 1.17 W/(m K) along a, 2.47 along b and 1.55 along c, and its principal values are 0.76, 1.61 and 2.47. The lowest lies 16° from the normal to b and c.", "The heat capacity is 2.10 MJ/(m³ K). In displacements as large as classical thermal motion's, the cubic forces are 25% of the harmonic ones. The strongest bonds set that figure, which says little of a loosely held atom. Over all the modes, most of which carry little heat, the phonons' widths are on average 9.4% of their frequencies. Four-phonon collisions make 16% of the scattering of those that carry the heat.", "Half of the heat is carried by phonons below 40 cm⁻¹, and nine tenths below 325, in a spectrum that reaches 647. Half is carried by free paths of over 7.4 nm, in modes that hold 1.6% of the heat capacity. Half is carried by phonons that are faster than 2.0 km/s, and half by those that live longer than 4.4 ps. These medians follow whichever modes still carry the heat, so more scattering can raise them. Those figures are of the mean over directions. In the worst one, half of the heat is carried by modes that hold 0.50% of the heat capacity, and the carriers' velocities have a median component that way of 1.2 km/s, and their lifetimes a median of 7.1 ps. In the best, those are 2.0%, 1.8 km/s and 2.5 ps.", "By frequency, in steps of 50 cm⁻¹ from zero, the shares of the heat are 59, 19, 7, 2, 1, 1, 1, 2 and 2%, with 5% above 450. By branch, counted from the lowest at each wavevector, the first 6 carry 19, 29, 19, 4, 4 and 2%, and the other 24 together 22%.", "These are the 8 modes with the largest shares of the heat on this mesh of 945 wavevectors, each with its number of equivalent wavevectors, its frequency, speed and lifetime, and their joint share: branch 2 at q = (0, 1/15, 0), ×2, 13 cm⁻¹, 2.4 km/s, 120 ps, 4.0%; branch 2 at q = (1/9, 0, −1/9), ×2, 14 cm⁻¹, 2.3 km/s, 63 ps, 2.1%; branch 3 at q = (0, 1/15, 0), ×2, 23 cm⁻¹, 4.0 km/s, 20 ps, 2.0%; branch 2 at q = (0, 0, 1/7), ×2, 14 cm⁻¹, 2.2 km/s, 56 ps, 1.9%; branch 3 at q = (1/9, 0, −1/9), ×2, 19 cm⁻¹, 3.0 km/s, 29 ps, 1.8%; branch 1 at q = (1/9, 0, 2/63), ×2, 12 cm⁻¹, 2.6 km/s, 33 ps, 1.6%; branch 1 at q = (1/9, 0, −1/9), ×2, 11 cm⁻¹, 1.9 km/s, 69 ps, 1.6%; branch 2 at q = (1/9, 1/15, 2/63), ×4, 18 cm⁻¹, 2.0 km/s, 33 ps, 1.5%. The modes nearest Γ also stand for the longer waves that the mesh misses, so their shares, and those of the lowest frequencies, depend on the mesh. The four-phonon rates are sampled at random, so the lifetime and share of a mode that is scattered mostly that way can be far off.", "It would be 17% higher without four-phonon scattering, the same with one isotope of each element, and 1% lower by relaxation times, which treat every collision as resisting the flow. Tunnelling between modes gives 21% of it, or 0.33 W/(m K), which is left out of the shares of the heat above. Our own correction for the longest sound waves, which phono3py's mesh samples poorly, gives 9% of the conductivity. In grains of 100 nm, whose walls scatter every phonon, it is 1.36 W/(m K), or 84% as much. That includes 0.33 W/(m K) of tunnelling, which was calculated again with the walls' scattering added to the modes' widths. Of the heat in those grains, tunnelling aside, half is carried below 51 cm⁻¹ and nine tenths below 374, and the lowest three branches carry 59%. With tunnelling, the conductivity within such a grain is 0.98 W/(m K) along a, 2.14 along b and 1.22 along c. Tunnelling isn't calculated again for the mean values without four-phonon scattering and with one isotope of each element, but is held at 0.33 W/(m K).", "By the fitted force constants, the lowest optical mode at Γ is 55 cm⁻¹, moving the atoms mostly along a, with 47% of its kinetic energy on Sr, 31% on Bi and 12% on O; and the lowest mode of the waves that double the cell, at q = (0, 0, 1/2), is 26 cm⁻¹, with 55% of its kinetic energy on Sr, 23% on Bi, 11% on F and 10% on O. Under 40 cm⁻¹ the fit can be off by tens of cm⁻¹, and can hide a weak instability. A mode can be low because its atoms are heavy, so these shares needn't show which atom is held most loosely.", "At 600 K its phonons are strongly damped. Heat then also shifts their frequencies, which is left out, and can change the value by a third or more.", "A separate calculation of its harmonic spectrum, by frozen waves, found no imaginary mode at its own wavevectors.", "The remaining notes are on the crystal's structure and ground state.", "Without spin–orbit coupling, a wide gap in r²SCAN of an oxide of Bi is typically within about 10% of the measured edge of absorption."]}, "run_times": {"this_property": ["Drawing of randomly displaced supercells: 1 s on 4 vCPUs (Intel Xeon).", "r²SCAN single point, 122 runs: from 9 s (30 atoms, 4 k-points) to 30 s (40 atoms, 2×2×2 k-mesh) on 4 vCPUs, summing to 37 min.", "r²SCAN single point, 24 runs: from 7 s (50 atoms, 6 k-points) to 23 s (50 atoms, 2×2×2 k-mesh) on 16 vCPUs, summing to 4.3 min.", "r²SCAN DFPT permittivity and Born charges with their ground state (10 atoms, 48 k-points, further k-points of its own for the field's response): 12 s on 16 vCPUs (Intel Xeon).", "phono3py and FourPhonon, phonon Boltzmann transport with three-phonon scattering and randomly sampled four-phonon processes, after a fit of force constants to given forces (10 atoms, 945 three-phonon q-points): 4.3 min on 16 vCPUs (Intel Xeon).", "Together these used 4.8 vCPU-hours."]}}